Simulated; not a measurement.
{"series": "A molecule parts over two of the surface's atoms (the etchant: HF; the surface: GaAs(110), with one OH on each top Ga and one H on each top As; the atoms to which its halves are drawn: Ga and AsH)", "what_changes": "the proton's relay", "about": "These values are gathered from the members' own records, and the series may have further members that aren't given here. A pair of members is compared in the methods that have both. The methods disagree on it if two put it in opposite orders, each by more than any stated margin, and it's otherwise too close to tell if one is within that margin. Signs are counted likewise. A percentage is null where the mean size is within the margin. Agreement between methods doesn't show that they're right.", "quantities": [{"quantity": "the barrier from the lowest earlier minimum on the surface to the saddle, in eV", "methods_and_checks": ["Plane-wave PAW DFT on slabs in the DFT code, with no zero-point terms. A learned potential proposed the structures, r²SCAN+rVV10 converged them, and any other method is a single point on those. This sort of step hasn't been checked against measurements. Where 17 saddles from the same search were set against experiments, mostly for small molecules on silicon and metals, r²SCAN+rVV10's energy from the gas was off by 0.38 eV on average (70% of their mean size), and too low in 16. RPBE has no dispersion term, so can put a state that dispersion binds, as it does a large adsorbed molecule, far too high. The methods' agreement is therefore also counted without it."], "members": [{"member": "HF", "r²SCAN+rVV10": 2.49, "HSE06-D3(BJ)": 2.7, "rev-vdW-DF2": 2.33, "RPBE": 2.35, "ωB97M-V": 2.55}, {"member": "H₂O", "note": "No path was found. In the surface after the step F97 lies 2.0 Å under As60, where it may not get directly from the gas."}, {"member": "NH₃", "note": "Its own record lists a doubt.", "r²SCAN+rVV10": 2.08, "HSE06-D3(BJ)": 2.31, "rev-vdW-DF2": 1.91, "RPBE": 1.69, "ωB97M-V": 2.12}, {"member": "none", "note": "Its own record lists a doubt.", "r²SCAN+rVV10": 1.59, "HSE06-D3(BJ)": 1.76, "rev-vdW-DF2": 1.63, "RPBE": 1.86, "ωB97M-V": 1.67}], "agreement": {"margin": 0.03, "all methods but RPBE": {"on_each_member's_sign": {"agree": 3, "disagree": 0}, "on_each_pair's_order": {"agree": 3, "disagree": 0}}, "all methods": {"on_each_member's_sign": {"agree": 3, "disagree": 0}, "on_each_pair's_order": {"agree": 2, "disagree": 1}}, "HSE06-D3(BJ) against r²SCAN+rVV10": {"on_each_member's_sign": {"agree": 3, "disagree": 0}, "on_each_pair's_order": {"agree": 3, "disagree": 0}, "mean_difference": 0.203, "mean_absolute_difference_as_percent_of_the_mean_size": 9.9, "mean_absolute_difference_in_changes_between_members_as_percent_of_their_mean_size": 6.7}, "rev-vdW-DF2 against r²SCAN+rVV10": {"on_each_member's_sign": {"agree": 3, "disagree": 0}, "on_each_pair's_order": {"agree": 3, "disagree": 0}, "mean_difference": -0.0967, "mean_absolute_difference_as_percent_of_the_mean_size": 6.0, "mean_absolute_difference_in_changes_between_members_as_percent_of_their_mean_size": 23.3}, "ωB97M-V against r²SCAN+rVV10": {"on_each_member's_sign": {"agree": 3, "disagree": 0}, "on_each_pair's_order": {"agree": 3, "disagree": 0}, "mean_difference": 0.06, "mean_absolute_difference_as_percent_of_the_mean_size": 2.9, "mean_absolute_difference_in_changes_between_members_as_percent_of_their_mean_size": 4.4}, "RPBE against r²SCAN+rVV10": {"on_each_member's_sign": {"agree": 3, "disagree": 0}, "on_each_pair's_order": {"agree": 2, "disagree": 1}, "mean_difference": -0.0867, "mean_absolute_difference_as_percent_of_the_mean_size": 13.0, "mean_absolute_difference_in_changes_between_members_as_percent_of_their_mean_size": 73.3}}}, {"quantity": "the largest rise on the whole way from the reactants to the products, any desorption included, in eV", "methods_and_checks": ["Plane-wave PAW DFT on slabs in the DFT code, with no zero-point terms. A learned potential proposed the structures, r²SCAN+rVV10 converged them, and any other method is a single point on those. This sort of step hasn't been checked against measurements. Where 17 saddles from the same search were set against experiments, mostly for small molecules on silicon and metals, r²SCAN+rVV10's energy from the gas was off by 0.38 eV on average (70% of their mean size), and too low in 16. RPBE has no dispersion term, so can put a state that dispersion binds, as it does a large adsorbed molecule, far too high. The methods' agreement is therefore also counted without it."], "members": [{"member": "HF", "note": "It includes the relay's own desorption. In r²SCAN+rVV10 its surface after the step lies 1.00 eV above the lowest product found, so a better way to the gas may need up to that much less.", "r²SCAN+rVV10": 2.62, "HSE06-D3(BJ)": 2.85, "rev-vdW-DF2": 2.42, "RPBE": 2.35, "ωB97M-V": 2.55}, {"member": "H₂O", "note": "No path was found. In the surface after the step F97 lies 2.0 Å under As60, where it may not get directly from the gas."}, {"member": "NH₃", "note": "Its own record lists a doubt. It includes the relay's own desorption. In r²SCAN+rVV10 its surface after the step lies 1.03 eV above the lowest product found, so a better way to the gas may need up to that much less.", "r²SCAN+rVV10": 2.38, "HSE06-D3(BJ)": 2.61, "rev-vdW-DF2": 2.2, "RPBE": 1.76, "ωB97M-V": 2.38}, {"member": "none", "note": "Its own record lists a doubt.", "r²SCAN+rVV10": 1.59, "HSE06-D3(BJ)": 1.76, "rev-vdW-DF2": 1.63, "RPBE": 1.86, "ωB97M-V": 1.67}], "agreement": {"margin": 0.03, "all methods but RPBE": {"on_each_member's_sign": {"agree": 3, "disagree": 0}, "on_each_pair's_order": {"agree": 3, "disagree": 0}}, "all methods": {"on_each_member's_sign": {"agree": 3, "disagree": 0}, "on_each_pair's_order": {"agree": 2, "disagree": 1}}, "HSE06-D3(BJ) against r²SCAN+rVV10": {"on_each_member's_sign": {"agree": 3, "disagree": 0}, "on_each_pair's_order": {"agree": 3, "disagree": 0}, "mean_difference": 0.21, "mean_absolute_difference_as_percent_of_the_mean_size": 9.6, "mean_absolute_difference_in_changes_between_members_as_percent_of_their_mean_size": 5.8}, "rev-vdW-DF2 against r²SCAN+rVV10": {"on_each_member's_sign": {"agree": 3, "disagree": 0}, "on_each_pair's_order": {"agree": 3, "disagree": 0}, "mean_difference": -0.113, "mean_absolute_difference_as_percent_of_the_mean_size": 6.4, "mean_absolute_difference_in_changes_between_members_as_percent_of_their_mean_size": 23.3}, "ωB97M-V against r²SCAN+rVV10": {"on_each_member's_sign": {"agree": 3, "disagree": 0}, "on_each_pair's_order": {"agree": 3, "disagree": 0}, "mean_difference": 0.00333, "mean_absolute_difference_as_percent_of_the_mean_size": 2.3, "mean_absolute_difference_in_changes_between_members_as_percent_of_their_mean_size": 14.6}, "RPBE against r²SCAN+rVV10": {"on_each_member's_sign": {"agree": 3, "disagree": 0}, "on_each_pair's_order": {"agree": 2, "disagree": 1}, "mean_difference": -0.207, "mean_absolute_difference_as_percent_of_the_mean_size": 17.6, "mean_absolute_difference_in_changes_between_members_as_percent_of_their_mean_size": 86.4}}}, {"quantity": "the saddle's energy from the gas, in eV", "methods_and_checks": ["Plane-wave PAW DFT on slabs in the DFT code, with no zero-point terms. A learned potential proposed the structures, r²SCAN+rVV10 converged them, and any other method is a single point on those. This sort of step hasn't been checked against measurements. Where 17 saddles from the same search were set against experiments, mostly for small molecules on silicon and metals, r²SCAN+rVV10's energy from the gas was off by 0.38 eV on average (70% of their mean size), and too low in 16. RPBE has no dispersion term, so can put a state that dispersion binds, as it does a large adsorbed molecule, far too high. The methods' agreement is therefore also counted without it."], "members": [{"member": "HF", "r²SCAN+rVV10": 0.63, "HSE06-D3(BJ)": 0.95, "rev-vdW-DF2": 0.6, "RPBE": 1.3, "ωB97M-V": 0.89}, {"member": "H₂O", "note": "No path was found. In the surface after the step F97 lies 2.0 Å under As60, where it may not get directly from the gas."}, {"member": "NH₃", "note": "Its own record lists a doubt.", "r²SCAN+rVV10": 0.49, "HSE06-D3(BJ)": 0.85, "rev-vdW-DF2": 0.37, "RPBE": 0.89, "ωB97M-V": 0.71}, {"member": "none", "note": "Its own record lists a doubt.", "r²SCAN+rVV10": 0.7, "HSE06-D3(BJ)": 0.92, "rev-vdW-DF2": 0.8, "RPBE": 1.35, "ωB97M-V": 0.87}], "agreement": {"margin": 0.03, "all methods but RPBE": {"on_each_member's_sign": {"agree": 3, "disagree": 0}, "on_each_pair's_order": {"agree": 2, "disagree": 0, "too_close_to_tell": 1}}, "all methods": {"on_each_member's_sign": {"agree": 3, "disagree": 0}, "on_each_pair's_order": {"agree": 2, "disagree": 0, "too_close_to_tell": 1}}, "HSE06-D3(BJ) against r²SCAN+rVV10": {"on_each_member's_sign": {"agree": 3, "disagree": 0}, "on_each_pair's_order": {"agree": 2, "disagree": 0, "too_close_to_tell": 1}, "mean_difference": 0.3, "mean_absolute_difference_as_percent_of_the_mean_size": 49.5, "mean_absolute_difference_in_changes_between_members_as_percent_of_their_mean_size": 66.7}, "rev-vdW-DF2 against r²SCAN+rVV10": {"on_each_member's_sign": {"agree": 3, "disagree": 0}, "on_each_pair's_order": {"agree": 3, "disagree": 0}, "mean_difference": -0.0167, "mean_absolute_difference_as_percent_of_the_mean_size": 13.7, "mean_absolute_difference_in_changes_between_members_as_percent_of_their_mean_size": 104.8}, "ωB97M-V against r²SCAN+rVV10": {"on_each_member's_sign": {"agree": 3, "disagree": 0}, "on_each_pair's_order": {"agree": 2, "disagree": 0, "too_close_to_tell": 1}, "mean_difference": 0.217, "mean_absolute_difference_as_percent_of_the_mean_size": 35.7, "mean_absolute_difference_in_changes_between_members_as_percent_of_their_mean_size": 42.9}, "RPBE against r²SCAN+rVV10": {"on_each_member's_sign": {"agree": 3, "disagree": 0}, "on_each_pair's_order": {"agree": 3, "disagree": 0}, "mean_difference": 0.573, "mean_absolute_difference_as_percent_of_the_mean_size": 94.5, "mean_absolute_difference_in_changes_between_members_as_percent_of_their_mean_size": 128.6}}}, {"quantity": "the adsorption energy, in eV", "methods_and_checks": ["Plane-wave PAW DFT on slabs in the DFT code, with no zero-point terms. A learned potential proposed the structures, r²SCAN+rVV10 converged them, and any other method is a single point on those. This sort of step hasn't been checked against measurements. Where 17 saddles from the same search were set against experiments, mostly for small molecules on silicon and metals, r²SCAN+rVV10's energy from the gas was off by 0.38 eV on average (70% of their mean size), and too low in 16. RPBE has no dispersion term, so can put a state that dispersion binds, as it does a large adsorbed molecule, far too high. The methods' agreement is therefore also counted without it."], "members": [{"member": "HF", "r²SCAN+rVV10": -1.86, "HSE06-D3(BJ)": -1.75, "rev-vdW-DF2": -1.74, "RPBE": -1.05, "ωB97M-V": -1.66}, {"member": "H₂O", "note": "In the surface after the step F97 lies 2.0 Å under As60, where it may not get directly from the gas.", "r²SCAN+rVV10": -1.42, "HSE06-D3(BJ)": -1.3, "rev-vdW-DF2": -1.31, "RPBE": -0.67, "ωB97M-V": -1.23}, {"member": "NH₃", "note": "Its own record lists a doubt.", "r²SCAN+rVV10": -1.51, "HSE06-D3(BJ)": -1.47, "rev-vdW-DF2": -1.45, "RPBE": -0.81, "ωB97M-V": -1.36}, {"member": "none", "note": "Its own record lists a doubt.", "r²SCAN+rVV10": -0.89, "HSE06-D3(BJ)": -0.84, "rev-vdW-DF2": -0.84, "RPBE": -0.51, "ωB97M-V": -0.8}], "agreement": {"margin": 0.03, "all methods but RPBE": {"on_each_member's_sign": {"agree": 4, "disagree": 0}, "on_each_pair's_order": {"agree": 6, "disagree": 0}}, "all methods": {"on_each_member's_sign": {"agree": 4, "disagree": 0}, "on_each_pair's_order": {"agree": 6, "disagree": 0}}, "HSE06-D3(BJ) against r²SCAN+rVV10": {"on_each_member's_sign": {"agree": 4, "disagree": 0}, "on_each_pair's_order": {"agree": 6, "disagree": 0}, "mean_difference": 0.08, "mean_absolute_difference_as_percent_of_the_mean_size": 5.6, "mean_absolute_difference_in_changes_between_members_as_percent_of_their_mean_size": 10.0}, "rev-vdW-DF2 against r²SCAN+rVV10": {"on_each_member's_sign": {"agree": 4, "disagree": 0}, "on_each_pair's_order": {"agree": 6, "disagree": 0}, "mean_difference": 0.085, "mean_absolute_difference_as_percent_of_the_mean_size": 6.0, "mean_absolute_difference_in_changes_between_members_as_percent_of_their_mean_size": 8.7}, "ωB97M-V against r²SCAN+rVV10": {"on_each_member's_sign": {"agree": 4, "disagree": 0}, "on_each_pair's_order": {"agree": 6, "disagree": 0}, "mean_difference": 0.158, "mean_absolute_difference_as_percent_of_the_mean_size": 11.1, "mean_absolute_difference_in_changes_between_members_as_percent_of_their_mean_size": 12.3}, "RPBE against r²SCAN+rVV10": {"on_each_member's_sign": {"agree": 4, "disagree": 0}, "on_each_pair's_order": {"agree": 6, "disagree": 0}, "mean_difference": 0.66, "mean_absolute_difference_as_percent_of_the_mean_size": 46.5, "mean_absolute_difference_in_changes_between_members_as_percent_of_their_mean_size": 44.7}}}, {"quantity": "the reaction energy, in eV", "methods_and_checks": ["Plane-wave PAW DFT on slabs in the DFT code, with no zero-point terms. A learned potential proposed the structures, r²SCAN+rVV10 converged them, and any other method is a single point on those. This sort of step hasn't been checked against measurements. Where 17 saddles from the same search were set against experiments, mostly for small molecules on silicon and metals, r²SCAN+rVV10's energy from the gas was off by 0.38 eV on average (70% of their mean size), and too low in 16. RPBE has no dispersion term, so can put a state that dispersion binds, as it does a large adsorbed molecule, far too high. The methods' agreement is therefore also counted without it. A relay comes back unchanged, so it can't change this energy. Any differences here only show which forms of the surface and the product each case's search found."], "members": [{"member": "HF", "note": "It's to the lowest product found, which is at another bond or site than the path. The path's own is +0.76 eV in r²SCAN+rVV10. In the lowest product F97 lies 2.0 Å under As60, where it may not get directly from the gas.", "r²SCAN+rVV10": -0.23, "HSE06-D3(BJ)": 0.11, "rev-vdW-DF2": -0.12, "RPBE": 0.24, "ωB97M-V": -0.14}, {"member": "H₂O", "note": "In the surface after the step F97 lies 2.0 Å under As60, where it may not get directly from the gas.", "r²SCAN+rVV10": -0.24, "HSE06-D3(BJ)": 0.11, "rev-vdW-DF2": -0.12, "RPBE": 0.24, "ωB97M-V": -0.14}, {"member": "NH₃", "note": "Its own record lists a doubt. It's to the lowest product found, which is at another bond or site than the path. The path's own is +0.79 eV in r²SCAN+rVV10. In the lowest product F97 lies 2.0 Å under As60, where it may not get directly from the gas.", "r²SCAN+rVV10": -0.24, "HSE06-D3(BJ)": 0.11, "rev-vdW-DF2": -0.13, "RPBE": 0.24, "ωB97M-V": -0.14}, {"member": "none", "note": "Its own record lists a doubt. Its path ends as F (on 1 Ga) + *AsH–H. It's to the lowest product found, which is at another bond or site than the path. The path's own is -0.07 eV in r²SCAN+rVV10. The lowest product also has Ga37–As60 parted, which its energy includes. In the lowest product F97 lies 2.0 Å under As60, where it may not get directly from the gas.", "r²SCAN+rVV10": -0.24, "HSE06-D3(BJ)": 0.11, "rev-vdW-DF2": -0.12, "RPBE": 0.24, "ωB97M-V": -0.14}], "agreement": {"margin": 0.03, "all methods but RPBE": {"on_each_member's_sign": {"agree": 0, "disagree": 4}, "on_each_pair's_order": {"agree": 0, "disagree": 0, "too_close_to_tell": 6}}, "all methods": {"on_each_member's_sign": {"agree": 0, "disagree": 4}, "on_each_pair's_order": {"agree": 0, "disagree": 0, "too_close_to_tell": 6}}, "HSE06-D3(BJ) against r²SCAN+rVV10": {"on_each_member's_sign": {"agree": 0, "disagree": 4}, "on_each_pair's_order": {"agree": 0, "disagree": 0, "too_close_to_tell": 6}, "mean_difference": 0.347, "mean_absolute_difference_as_percent_of_the_mean_size": 146.3, "mean_absolute_difference_in_changes_between_members_as_percent_of_their_mean_size": null}, "rev-vdW-DF2 against r²SCAN+rVV10": {"on_each_member's_sign": {"agree": 4, "disagree": 0}, "on_each_pair's_order": {"agree": 0, "disagree": 0, "too_close_to_tell": 6}, "mean_difference": 0.115, "mean_absolute_difference_as_percent_of_the_mean_size": 48.4, "mean_absolute_difference_in_changes_between_members_as_percent_of_their_mean_size": null}, "ωB97M-V against r²SCAN+rVV10": {"on_each_member's_sign": {"agree": 4, "disagree": 0}, "on_each_pair's_order": {"agree": 0, "disagree": 0, "too_close_to_tell": 6}, "mean_difference": 0.0975, "mean_absolute_difference_as_percent_of_the_mean_size": 41.1, "mean_absolute_difference_in_changes_between_members_as_percent_of_their_mean_size": null}, "RPBE against r²SCAN+rVV10": {"on_each_member's_sign": {"agree": 0, "disagree": 4}, "on_each_pair's_order": {"agree": 0, "disagree": 0, "too_close_to_tell": 6}, "mean_difference": 0.477, "mean_absolute_difference_as_percent_of_the_mean_size": 201.1, "mean_absolute_difference_in_changes_between_members_as_percent_of_their_mean_size": null}}}]}